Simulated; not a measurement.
{"formula": "C40H32N2O4", "space_group": "P-1", "property": "band gap", "method": {"name": "HSE06, without phonons or spin–orbit coupling, but for the values that name the coupling", "program": "dft", "known_error": "In our tests on crystals of molecules or rare-gas atoms, HSE06's gap was 2 to 4.6 eV narrower than our G₀W₀'s and 3.8 narrower than one measured band gap, though 0.3 above one edge of absorption."}, "notes": ["Coordinates of k are in the reciprocal axes of the conventional cell."], "values": {"band_gap_eV": 4.8, "gap_type": "indirect", "valence_top_at": "zone-boundary point k = (0, 0, 0.5)", "conduction_bottom_at": "Γ", "least_direct_gap_eV": 4.88, "least_direct_gap_at": "Γ", "band_gap_with_spin_orbit_eV": 4.8}, "structure": {"cell": {"a": 7.435, "b": 7.573, "c": 13.365, "alpha": 89.36, "beta": 77.21, "gamma": 87.23}, "sites": [["C", "2i", -0.0001, 0.3678, 0.3766], ["C", "2i", 0.0377, 0.7336, 0.0506], ["C", "2i", 0.0932, 0.5707, 0.891], ["C", "2i", 0.0549, 0.199, 0.3374], ["C", "2i", 0.0815, 0.5537, 0.0948], ["C", "2i", 0.1266, 0.4991, 0.3661], ["C", "2i", 0.2547, 0.4755, 0.9239], ["C", "2i", 0.2377, 0.1628, 0.2877], ["C", "2i", 0.2496, 0.4702, 0.0239], ["C", "2i", 0.2778, 0.2209, 0.6551], ["C", "2i", 0.3093, 0.463, 0.3152], ["C", "2i", 0.305, 0.9753, 0.2507], ["C", "2i", 0.3577, 0.2563, 0.5532], ["C", "2i", 0.3643, 0.2956, 0.2761], ["C", "2i", 0.3506, 0.8669, 0.4218], ["C", "2i", 0.3833, 0.1419, 0.719], ["C", "2i", 0.3994, 0.9837, 0.1425], ["C", "2i", 0.4301, 0.8994, 0.3189], ["C", "2i", 0.4637, 0.9943, 0.0509], ["C", "2i", 0.4563, 0.789, 0.4852], ["H", "2i", 0.0425, 0.9053, 0.6539], ["H", "2i", 0.1282, 0.6066, 0.8101], ["H", "2i", 0.0847, 0.63, 0.3966], ["H", "2i", -0.0198, 0.149, 0.0831], ["H", "2i", 0.1422, 0.6036, 0.5838], ["H", "2i", 0.0948, 0.8765, 0.2045], ["H", "2i", 0.1068, 0.5763, 0.1707], ["H", "2i", 0.1327, 0.2533, 0.6852], ["H", "2i", 0.2057, 0.9027, 0.4517], ["H", "2i", 0.2756, 0.316, 0.503], ["H", "2i", 0.3654, 0.4136, 0.8666], ["H", "2i", 0.3196, 0.115, 0.7984], ["H", "2i", 0.3569, 0.4046, 0.0559], ["H", "2i", 0.4078, 0.5659, 0.3069], ["H", "2i", 0.3955, 0.7664, 0.5656], ["H", "2i", 0.5067, 0.266, 0.2367], ["O", "2i", -0.003, 0.8689, 0.1042], ["O", "2i", 0.1564, 0.8611, 0.2626], ["N", "2i", 0.05, 0.7344, 0.9494]], "relaxed_in": "r²SCAN+rVV10", "starting_structure": "a measured one from the Crystallography Open Database"}, "ground_state": {"method": "r²SCAN+rVV10", "program": "dft", "energy_above_hull_meV_per_atom": 249, "band_gap_eV": 3.97, "magnetic_order": "none"}, "notes_on_the_results": {"notes": ["At their nearest, the two edges' k-points lie 0.24 Å⁻¹ apart.", "Spin–orbit coupling doesn't change the gap in r²SCAN on this structure, and so is taken not to change HSE06's.", "The remaining notes are on the crystal's structure and ground state.", "Its volume ends 7% smaller than in the measured structure from which it began. The calculation leaves out thermal and zero-point expansion."]}, "run_times": {"this_property": ["HSE06 single point with band energies (78 atoms, 9 k-points, bands at 10 k-points): 70 s on 32 vCPUs (Intel Xeon).", "r²SCAN single point, 2 runs (78 atoms): 7 s (12 k-points) and 19 s (60 k-points) on 16 vCPUs (AMD EPYC).", "r²SCAN single point with band energies, 3 runs (78 atoms, 12 k-points): from 18 s (bands at 55 k-points) to 47 s (bands at 61 k-points) on 16 vCPUs, summing to 93 s.", "r²SCAN+SOC single point with band energies (78 atoms, 12 k-points, with a search for the band edges over many further k-points): 23 s on 16 vCPUs (AMD EPYC).", "Together these used 75 vCPU-minutes.", "Of these, the runs added for a study of the band edges with spin–orbit coupling (methods run: r²SCAN, r²SCAN+SOC) used 38 vCPU-minutes.", "A calculation may also rest on runs that weren't added for it."]}}